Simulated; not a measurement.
{"formula": "Fe2TiO4", "space_group": "Imma", "property": "the elastic constants, and the bulk, shear and Young's moduli", "method": {"name": "small strains, starting from the crystal as relaxed in LDA", "program": "our DFT code", "run_in": "LDA", "as_run": ["Our DFT code strained the relaxed crystal, in LDA."], "by_quantity": ["elastic constant C₁₁, elastic constant C₁₂, elastic constant C₁₃, elastic constant C₃₃, elastic constant C₄₄, elastic constant C₆₆: LDA; in the model cell's axes, which needn't be the real crystal's"], "in_general": "The cell is strained slightly along each independent direction, its atoms are relaxed, and the elastic constants are read from the stresses, in the ground state's own method and magnetic order. The moduli are Hill's means for a dense polycrystal at 0 K. They say how a perfect crystal gives at first, and nothing of when it yields or breaks. Our DFT code, VASP or ABINIT gives the forces and stresses, and our own scripts fit the constants to them. Outside our DFT code they also relax the atoms, and they correct VASP's stress for its cutoff.", "caveats": ["The ground state's runs didn't search the filling of the open d or f shell, so a state of lower energy, perhaps with a gap, may have been missed.", "The real crystal is a cubic inverse spinel, with Ti and Fe mixed on the octahedral sites. This is an ordered model of it, in Imma, whose a and b axes lie at 45° to the cube's."]}, "notes": ["Our DFT code strained the relaxed crystal, in LDA."], "caution": "Some of these results are doubtful; see the notes after them.", "values": {"bulk_modulus_in_GPa": 173, "shear_modulus_in_GPa": 44, "Young's_modulus_in_GPa": 121}, "structure": {"cell": {"a": 5.658, "b": 5.928, "c": 8.234}, "sites": [["Fe", "4c", 0.25, 0.25, 0.25], ["Fe", "4e", 0, 0.25, 0.639], ["Ti", "4a", 0, 0, 0], ["O", "8h", 0, 0.0122, 0.2401], ["O", "8i", 0.2358, 0.25, 0.0038]], "relaxed_in": "LDA", "starting_structure": "a guess, made by putting its elements into the structure of NiFe2O4 from the Materials Project"}, "notes_on_the_results": {"notes": ["Elastic constants in GPa (atoms relaxed under strains of about 2%, x along a and y in the plane of a and b): C₁₁ = 217, C₁₂ = 141, C₁₃ = 133, C₂₂ = 326, C₂₃ = 152, C₃₃ = 206, C₄₄ = 41.5, C₅₅ = 40.1, C₆₆ = 35.4.", "A polycrystal, by Hill's mean: bulk modulus 173 GPa, shear modulus 43.5 GPa, Young's modulus 121 GPa, Poisson's ratio 0.38.", "The constants are rough, as the moments change abruptly under strain."], "on_the_method": {"caveats": ["The constants are rough, as the moments change abruptly under strain."]}}, "run_times": {"this_calculation": ["Our DFT code, LDA relaxation in a fixed cell for the elastic constants, 7 runs (14 atoms, 12×12×12 k-mesh, spin-polarised): from 2.5 min (3 steps) to 10 min (5 steps) on 16 vCPUs, summing to 42 min."]}}